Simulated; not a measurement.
{"formula": "MgZn3O4", "space_group": "Cm", "property": "spin–orbit splittings at the band edges", "method": {"name": "r²SCAN with spin–orbit coupling", "program": "dft", "known_error": "In our tests on 11 semiconductors with no atom heavier than tellurium, r²SCAN's split-off energies were typically 5% under the measured ones (in Carrier and Wei, arXiv:cond-mat/0403409), while its gaps are usually too narrow, and its spin splittings have had only one test against measurement (Sakano et al., arXiv:1205.3005)."}, "notes": ["The bands, and so the gap, were made self-consistent with spin–orbit coupling, with no atom moved.", "The remaining notes are on the crystal's structure and ground state.", "The gap of an oxide of Zn, Cd, In or tetravalent Sn in r²SCAN is often half the real one."], "values": {"r²SCAN_gap_without_the_coupling_eV": 1.82, "r²SCAN_gap_with_the_coupling_eV": 1.81, "valence_top_at": "Γ", "conduction_bottom_at": "Γ", "valence_spin_splitting_meV": 0, "valence_spin_splitting_coefficient_α_eV_Å": "under 0.05", "conduction_spin_splitting_meV": 0, "conduction_spin_splitting_coefficient_α_eV_Å": "under 0.05"}, "measured": ["Measured on Mg0.25Zn0.75O (alloy, wurtzite, P63mc): band gap 3.8 eV (film, 300 K, optical absorption).", "Measured on MgZn3O4 (alloy, P63mc): band gap 3.83 eV (film, optical absorption)."], "structure": {"cell": {"a": 11.784, "b": 3.25, "c": 5.609, "beta": 118.43}, "sites": [["Mg", "2a", 0, 0, 0], ["Zn", "2a", 0.2474, 0, 0.9094], ["Zn", "2a", 0.4985, 0, 0.495], ["Zn", "2a", 0.7481, 0, 0.4147], ["O", "2a", 0.0565, 0, 0.7219], ["O", "2a", 0.3064, 0, 0.3042], ["O", "2a", 0.5571, 0, 0.2204], ["O", "2a", 0.8096, 0, 0.8084]], "relaxed_in": "r²SCAN", "starting_structure": "a calculated one from the Materials Project"}, "ground_state": {"method": "r²SCAN", "program": "dft", "energy_above_hull_meV_per_atom": 25, "magnetic_order": "none"}, "notes_on_the_results": {"notes": ["Without the coupling, the valence edge at Γ has three levels within 95 meV. With it, the second pair of levels there lies 42 meV lower than the first, and the third 107 meV lower. The closest fit to one threefold level has a split-off energy of 43 meV, with the reverse of the coupling's sign in p orbitals. That doesn't count as a value, since unrelated levels can fit so small an energy by chance.", "Without the coupling, the conduction edge isn't a threefold level that lies clear of the other bands, so it gets no split-off energy.", "Spins at the valence edge: the band's two branches lie within 1 meV of each other. Near Γ they have no splitting that is linear in k, or one with a coefficient under 0.05 eV Å. The fit gives about 0.048, which is too small to be resolved here.", "Spins at the conduction edge: the band's two branches lie within 1 meV of each other. Near Γ they have no splitting that is linear in k, or one with a coefficient under 0.05 eV Å."]}, "run_times": {"this_property": ["r²SCAN+SOC single point with band energies (8 atoms, 96 k-points, with a search for the band edges over many further k-points): 15 s on 16 vCPUs (AMD EPYC)."]}}